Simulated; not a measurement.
{"formula": "CuSbS2", "space_group": "Pnma", "property": "the electronic and static permittivities, Born charges and optical vibrations at Γ", "method": {"name": "the dielectric response, starting from the crystal as relaxed in HSE06+D3", "program": "our DFT code", "as_run": ["Our DFT code calculated the response to a field and the vibrations at Γ by perturbation theory in HSE06+D3, for the relaxed crystal. The force constants come from a coarser k-mesh than usual, and are corrected by the change that r²SCAN shows between the two."], "in_general": "Perturbation theory gives the electronic permittivity and, except in most magnets, the Born charges. Where it can't take the ground state's functional, another stands in. Harmonic vibrations give the ions' part. Against measurements, r²SCAN's electronic permittivity was typically 5% off (HSE06's 2%), at worst 31% high or 66% low, and the top frequency 3%. Across 120 crystals, r²SCAN's static permittivity was typically 4% off below 20, and 21% above. Our DFT code gives the electrons' response and force constants. A repeat uses VASP. Our own scripts take slopes where runs give only forces or Berry phases, impose symmetry and sum rules, find the modes, and apply Gonze and Lee's formulas."}, "notes": ["Our DFT code calculated the response to a field and the vibrations at Γ by perturbation theory in HSE06+D3, for the relaxed crystal. The force constants come from a coarser k-mesh than usual, and are corrected by the change that r²SCAN shows between the two."], "caution": "Some of these results are doubtful; see the notes after them.", "structure": {"cell": {"a": 5.933, "b": 3.735, "c": 14.218}, "sites": [["Cu", "4c", 0.2469, 0.25, 0.1725], ["Sb", "4c", 0.2786, 0.25, 0.94], ["S", "4c", 0.1311, 0.25, 0.3248], ["S", "4c", 0.3776, 0.25, 0.5931]], "relaxed_in": "HSE06+D3", "starting_structure": "a measured one from the Crystallography Open Database"}, "values": {"electronic_permittivity": null, "static_permittivity": null, "refractive_index": null, "birefringence": null, "lowest_optical_vibration_at_Γ_in_cm⁻¹": null, "highest_vibration_at_Γ_without_the_longitudinal_shift_in_cm⁻¹": null, "highest_vibration_at_Γ_with_the_longitudinal_shift_in_cm⁻¹": null}, "notes_on_the_results": {"notes": ["This tool's values are printed only as calculated, and are too unsure to count as results. The response to a field didn't converge with the k-points of our usual mesh, and a run on a finer one gave no result.", "Electronic permittivity ε∞, with the ions held: 9.45 along a, 10.77 along b and 9.37 along c, with a mean of 9.86. Well below the gap and above the vibrations, the mean gives a refractive index of 3.140, and the birefringence is 0.221.", "Born charges in e, as means over directions: Cu +0.72, Sb +3.87 (principal values +2.20, +3.98 and +5.44), S1 −2.15 (principal values −3.62, −1.86 and −0.98), S2 −2.44 (principal values −2.87, −2.53 and −1.92).", "Static permittivity, with the ions free and the cell held: 12.5 along a, 39.6 along b and 13.5 along c, with a mean of 21.9. Of the 12.0 that the ions add to the mean, 6.17 comes from the vibration at 64 cm⁻¹ (kinetic energy 48% Cu, 40% Sb and 12% S), 3.37 from that at 211 cm⁻¹ (72% S and 19% Cu) and 1.03 from that at 192 cm⁻¹ (74% S and 25% Sb). The polar vibrations' mean frequency, weighted by what each adds and taken over inverse squares, is 85 cm⁻¹.", "Optical vibrations at Γ, without the longitudinal shift, run from 29 to 372 cm⁻¹, and number 45. The lowest one's kinetic energy is 73% Sb, 17% S and 10% Cu, and the highest one's 86% S and 12% Sb. With the field that a long polar wave brings, the highest frequency in any direction is 373 cm⁻¹."], "on_the_method": {"caveats": ["This tool's values are printed only as calculated, and are too unsure to count as results."]}}, "run_times": {"this_calculation": ["Our DFT code, HSE06+D3 DFPT Γ-point phonons with their ground state (16 atoms, 18 k-points): 17 min on 16 vCPUs (AMD EPYC).", "Our DFT code, r²SCAN DFPT Γ-point phonons with their ground state, 2 runs (16 atoms): 1.7 min (18 k-points) and 6.7 min (80 k-points) on 16 vCPUs (AMD EPYC).", "Our DFT code, HSE06 single point (16 atoms, 24 k-points): 78 s on 16 vCPUs (AMD EPYC).", "Our DFT code, HSE06 DFPT permittivity and Born charges with their ground state (16 atoms, 24 k-points): 20 min on 32 vCPUs (AMD EPYC).", "Our DFT code, r²SCAN DFPT permittivity and Born charges with their ground state, 2 runs (16 atoms): 65 s (24 k-points) and 4.2 min (80 k-points, 560-point k-mesh for the field's response in a reduced basis) on 16 vCPUs (AMD EPYC).", "Our DFT code, HSE06 DFPT permittivity and Born charges with their ground state, unfinished (16 atoms, 120 k-points): 10 h on 32 vCPUs (AMD EPYC).", "Together these used 339 vCPU-hours."]}}